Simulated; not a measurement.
{"formula": "KAsO2", "space_group": "Pbcm", "property": "infrared spectrum", "method": {"name": "r²SCAN, from the harmonic vibrations at Γ and the Born charges", "program": "dft", "known_error": "In our tests of r²SCAN on 200 measured infrared and Raman lines of 41 crystals, half of the frequencies were within 1.6% and nine in ten within 7%, soft ones worst, but no intensity was compared with a measurement."}, "notes": ["By symmetry, the optical modes are 7Ag + 8B1g + 5B2g + 4B3g, seen in Raman spectra alone; 4B1u + 7B2u + 6B3u, seen in infrared spectra alone; and 4Au, seen in neither.", "Only a few kinds of bond are examined in naming a mode's motion, so it may also stretch others.", "The lines are at their harmonic, transverse frequencies. Stability away from Γ wasn't calculated. Intensities are areas, averaged over directions and for a mole of the formula as it's written. A relative one has the largest as 100, and is null where symmetry forbids the line. Brackets give the direction of the field that is absorbed. Only the main shares of the kinetic energy are given.", "The remaining notes are on the crystal's structure and ground state.", "The gap in r²SCAN is typically 20 to 30% too narrow, by our tests."], "values": {"infrared_active_lines": 17, "strongest_line_cm-1": 514, "its_intensity_km_per_mol": 579, "total_intensity_km_per_mol": 1913, "highest_polar_longitudinal_frequency_cm-1": 860, "lines": [{"frequency_cm-1": 42, "symmetry": "B1g", "relative_intensity": null, "raman_active": true, "kinetic_energy": "As 54%, K 26%, O 20%"}, {"frequency_cm-1": 47, "symmetry": "B2g", "relative_intensity": null, "raman_active": true, "kinetic_energy": "As 63%, O 24%"}, {"frequency_cm-1": 58, "symmetry": "B2u (∥ b)", "relative_intensity": 0, "raman_active": false, "kinetic_energy": "K 54%, As 23%, O 23%"}, {"frequency_cm-1": 76, "symmetry": "Ag", "relative_intensity": null, "raman_active": true, "kinetic_energy": "As 70%, O 27%"}, {"frequency_cm-1": 83, "symmetry": "B1u (∥ c)", "relative_intensity": 0, "raman_active": false, "kinetic_energy": "O 72%, K 21%"}, {"frequency_cm-1": 84, "symmetry": "B2g", "relative_intensity": null, "raman_active": true, "kinetic_energy": "O 79%, K 21%"}, {"frequency_cm-1": 89, "symmetry": "B1g", "relative_intensity": null, "raman_active": true, "kinetic_energy": "As 37%, K 37%, O 26%"}, {"frequency_cm-1": 99, "symmetry": "B3u (∥ a)", "relative_intensity": 0, "raman_active": false, "kinetic_energy": "As 45%, O 33%, K 22%"}, {"frequency_cm-1": 118, "symmetry": "Ag", "relative_intensity": null, "raman_active": true, "kinetic_energy": "K 93%"}, {"frequency_cm-1": 120, "symmetry": "Au", "relative_intensity": null, "raman_active": false, "kinetic_energy": "K 62%, As 26%"}, {"frequency_cm-1": 133, "symmetry": "B2u (∥ b)", "relative_intensity": 7, "raman_active": false, "kinetic_energy": "K 72%, As 21%"}, {"frequency_cm-1": 137, "symmetry": "B1g", "relative_intensity": null, "raman_active": true, "kinetic_energy": "K 55%, O 26%, As 19%"}, {"frequency_cm-1": 143, "symmetry": "B3g", "relative_intensity": null, "raman_active": true, "kinetic_energy": "As 58%, O 23%, K 19%"}, {"frequency_cm-1": 145, "symmetry": "B3u (∥ a)", "relative_intensity": 2, "raman_active": false, "kinetic_energy": "K 89%"}, {"frequency_cm-1": 145, "symmetry": "Ag", "relative_intensity": null, "raman_active": true, "kinetic_energy": "As 51%, O 40%"}, {"frequency_cm-1": 146, "symmetry": "Ag", "relative_intensity": null, "raman_active": true, "kinetic_energy": "K 92%"}, {"frequency_cm-1": 148, "symmetry": "B1u (∥ c)", "relative_intensity": 4, "raman_active": false, "kinetic_energy": "K 51%, O 32%, As 17%"}, {"frequency_cm-1": 156, "symmetry": "B1g", "relative_intensity": null, "raman_active": true, "kinetic_energy": "K 81%"}, {"frequency_cm-1": 158, "symmetry": "B3g", "relative_intensity": null, "raman_active": true, "kinetic_energy": "K 73%, O 18%"}, {"frequency_cm-1": 159, "symmetry": "B2u (∥ b)", "relative_intensity": 0, "raman_active": false, "kinetic_energy": "K 47%, As 28%, O 25%"}, {"frequency_cm-1": 159, "symmetry": "Au", "relative_intensity": null, "raman_active": false, "kinetic_energy": "As 42%, K 34%, O 24%"}, {"frequency_cm-1": 160, "symmetry": "B2g", "relative_intensity": null, "raman_active": true, "kinetic_energy": "K 65%, O 21%"}, {"frequency_cm-1": 173, "symmetry": "B3u (∥ a)", "relative_intensity": 8, "raman_active": false, "kinetic_energy": "K 61%, As 22%, O 17%"}, {"frequency_cm-1": 260, "symmetry": "B3g", "relative_intensity": null, "raman_active": true, "kinetic_energy": "O 88%"}, {"frequency_cm-1": 264, "symmetry": "Au", "relative_intensity": null, "raman_active": false, "kinetic_energy": "O 94%"}, {"frequency_cm-1": 270, "symmetry": "B3u (∥ a)", "relative_intensity": 4, "raman_active": false, "kinetic_energy": "O 70%, As 29%"}, {"frequency_cm-1": 271, "symmetry": "Ag", "relative_intensity": null, "raman_active": true, "kinetic_energy": "O 71%, As 26%"}, {"frequency_cm-1": 293, "symmetry": "B2u (∥ b)", "relative_intensity": 14, "raman_active": false, "kinetic_energy": "O 67%, As 33%"}, {"frequency_cm-1": 296, "symmetry": "B1g", "relative_intensity": null, "raman_active": true, "kinetic_energy": "O 62%, As 38%"}, {"frequency_cm-1": 298, "symmetry": "B2g", "relative_intensity": null, "raman_active": true, "kinetic_energy": "O 81%, As 18%"}, {"frequency_cm-1": 298, "symmetry": "B1u (∥ c)", "relative_intensity": 58, "raman_active": false, "kinetic_energy": "O 79%, As 19%"}, {"frequency_cm-1": 337, "symmetry": "B2u (∥ b)", "relative_intensity": 1, "raman_active": false, "kinetic_energy": "O 80%, As 20%"}, {"frequency_cm-1": 344, "symmetry": "B1g", "relative_intensity": null, "raman_active": true, "kinetic_energy": "O 82%, As 17%"}, {"frequency_cm-1": 466, "symmetry": "Au", "relative_intensity": null, "raman_active": false, "kinetic_energy": "O 70%, As 30%"}, {"frequency_cm-1": 470, "symmetry": "B3g", "relative_intensity": null, "raman_active": true, "kinetic_energy": "O 71%, As 29%"}, {"frequency_cm-1": 514, "symmetry": "B1u (∥ c)", "relative_intensity": 100, "raman_active": false, "kinetic_energy": "O 95%", "motion": "stretches As–O"}, {"frequency_cm-1": 515, "symmetry": "B2g", "relative_intensity": null, "raman_active": true, "kinetic_energy": "O 95%", "motion": "stretches As–O"}, {"frequency_cm-1": 548, "symmetry": "B3u (∥ a)", "relative_intensity": 18, "raman_active": false, "kinetic_energy": "O 72%, As 28%"}, {"frequency_cm-1": 560, "symmetry": "Ag", "relative_intensity": null, "raman_active": true, "kinetic_energy": "O 74%, As 26%"}, {"frequency_cm-1": 664, "symmetry": "B2u (∥ b)", "relative_intensity": 77, "raman_active": false, "kinetic_energy": "O 90%", "motion": "stretches As–O"}, {"frequency_cm-1": 679, "symmetry": "B1g", "relative_intensity": null, "raman_active": true, "kinetic_energy": "O 89%", "motion": "stretches As–O"}, {"frequency_cm-1": 828, "symmetry": "B2u (∥ b)", "relative_intensity": 22, "raman_active": false, "kinetic_energy": "O 86%", "motion": "stretches As–O"}, {"frequency_cm-1": 833, "symmetry": "B1g", "relative_intensity": null, "raman_active": true, "kinetic_energy": "O 87%", "motion": "stretches As–O"}, {"frequency_cm-1": 838, "symmetry": "Ag", "relative_intensity": null, "raman_active": true, "kinetic_energy": "O 84%, As 16%", "motion": "stretches As–O"}, {"frequency_cm-1": 846, "symmetry": "B3u (∥ a)", "relative_intensity": 14, "raman_active": false, "kinetic_energy": "O 84%, As 16%", "motion": "stretches As–O"}]}, "structure": {"cell": {"a": 7.189, "b": 7.434, "c": 5.393}, "sites": [["K", "4d", 0.1351, 0.0947, 0.25], ["As", "4d", 0.3535, 0.6245, 0.25], ["O", "4c", 0.765, 0.25, 0], ["O", "4d", 0.2133, 0.4423, 0.25]], "relaxed_in": "r²SCAN", "starting_structure": "a measured one from the Crystallography Open Database"}, "ground_state": {"method": "r²SCAN", "program": "dft", "energy_above_hull_meV_per_atom": 0, "magnetic_order": "none"}, "notes_on_the_results": {"notes": ["The Born charges, as means over directions and each element's atoms, are 1.21 for K, 2.33 for As and −1.77 for O. A line's dipole needn't follow from the mean Born charges, since their principal values run from 1.30 to 3.10 for As and from −3.83 to −0.84 for O."]}, "run_times": {"this_property": ["r²SCAN DFPT Γ-point phonons, permittivity and Born charges with their ground state (16 atoms, 54 k-points, further k-points of its own for the field's response): 38 s on 16 vCPUs (AMD EPYC)."]}}